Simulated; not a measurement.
{"formula": "Ca5Al2Sb", "space_group": "I4/mcm", "property": "plasma frequency and Fermi velocity", "method": {"name": "r²SCAN", "program": "The DFT code and BoltzTraP2 26.3.1", "known_error": "In our tests on 28 metals, its plasma frequencies missed the measured ones by 13% in the median and were mostly too high, most of all in the magnets Fe and FeSn, at 1.7 and 2.6 times the measured."}, "notes": ["BoltzTraP2 interpolated the bands from 301 irreducible k-points. The sums over the Fermi surface are at 300 K, without spin–orbit coupling. The plasma frequency is Drude's, unscreened. All electrons are taken to have one mean free path λ, which isn't calculated. Correlations that make electrons heavier are left out.", "These are the figures of the magnetic order that is given, and can change much with that order."], "caution": "The crystal's structure or ground state is in some doubt; see the notes after the results.", "structure": {"cell": {"a": 8.199, "c": 14.563}, "sites": [["Ca", "4c", 0, 0, 0], ["Ca", "16l", 0.1743, 0.6743, 0.1416], ["Al", "8h", 0.3871, 0.8871, 0], ["Sb", "4a", 0, 0, 0.25]], "relaxed_in": "r²SCAN", "starting_structure": "a calculated one from the Alexandria database"}, "values": {"plasma_frequency_eV": 1.67, "rms_fermi_velocity_1e5_m_per_s": 2.57, "resistivity_times_mean_free_path_1e-16_ohm_m2": 50.3, "lowest_plasma_frequency_eV": 1.65, "highest_plasma_frequency_eV": 1.7, "resistivity_times_mean_free_path_along_best_axis_1e-16_ohm_m2": 50.1, "resistivity_times_mean_free_path_along_worst_axis_1e-16_ohm_m2": 50.8, "spin_polarisation_of_current_percent": -14}, "ground_state": {"method": "r²SCAN", "program": "dft", "energy_above_hull_meV_per_atom": 38, "magnetic_order": "ferromagnetic", "kind_of_order_is_decided_in_this_method": false}, "notes_on_the_results": {"notes": ["The plasma frequency is 1.65 eV in the ab plane and 1.70 along c, with a root mean square of 1.67.", "The resistivity times λ is 50.1 × 10⁻¹⁶ Ω m² in the ab plane and 50.8 along c, with a harmonic mean of 50.3.", "The mean plasma frequency is 1.09 eV for the majority spin and 1.26 eV for the minority spin, which add in squares. In these sums the two spins have 0.28 and 0.22 states per eV and atom, with root-mean-square velocities of 2.25 and 2.91 × 10⁵ m/s. With one relaxation time, the current's spin polarisation is 14%, in favour of the minority spin.", "The remaining notes are on the crystal's structure and ground state.", "The magnetic order is undecided, since the lowest states are too close to rank with confidence. DFT often gives a metal weak moments that the real one lacks, so this one's may not be real."]}, "run_times": {"this_property": ["r²SCAN single point with band energies, 7 runs (16 atoms, 200 k-points, spin-polarised): from 26 s (bands at 22 k-points) to 85 s (bands at 320 k-points) on 16 vCPUs (AMD EPYC), summing to 7.1 min.", "BoltzTraP2, band interpolation and Boltzmann transport, 4 runs (16 atoms): from 3 s (15 bands, 22 irreducible k-points) to 5 s (15 bands, 301 irreducible k-points) on 4 vCPUs (AMD EPYC), summing to 15 s.", "Together these used 1.9 vCPU-hours."]}}